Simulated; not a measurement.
{"formula": "SrNi4Ge6", "space_group": "I-42m", "property": "electric field gradients and quadrupole couplings", "method": {"name": "r²SCAN", "program": "our DFT code", "known_error": "In our tests on 74 crystals, 83 quadrupole couplings of various elements lay typically 10% from the measured ones, and within 25% four times in five, though small ones can be far off."}, "notes": ["The gradients are for atoms at rest. Vzz is the tensor's principal value of largest size. A coupling is the size of eQVzz/h, for the isotope's tabulated quadrupole moment Q (Stone, IAEA, INDC(NDS)-0833, 2021). A site's number counts its element's sites in the structure's order.", "The gradient at Ni is less sure than the known error says. In our repeats of gradients over 0.3 × 10²¹ V/m² that passed our other checks, our DFT code's and VASP's sizes differed by over a quarter at 17 of 48 sites of Ni and 12 of 44 of Ir, against 4% of all others."], "caution": "Some of these results are doubtful; see the notes after them.", "values": {"sites": {"Sr": {"Vzz_1e21_V_per_m2": 6.75, "asymmetry": 0.0, "isotope": "87Sr", "quadrupole_coupling_size_MHz": 49.8, "highest_NQR_line_MHz": 8.29}, "Ni": {"Vzz_1e21_V_per_m2": -1.53, "asymmetry": 0.68, "isotope": "61Ni", "quadrupole_coupling_size_MHz": 5.97, "highest_NQR_line_MHz": 3.21}, "Ge1": {"Vzz_1e21_V_per_m2": -7.27, "asymmetry": 0.26, "Vzz_axis": "at right angles to c", "isotope": "73Ge", "quadrupole_coupling_size_MHz": 34.5, "highest_NQR_line_MHz": 5.71}, "Ge2": {"Vzz_1e21_V_per_m2": -13.7, "asymmetry": 0.37, "Vzz_axis": "towards a neighbouring Ni", "isotope": "73Ge", "quadrupole_coupling_size_MHz": 65.0, "highest_NQR_line_MHz": 10.7}}}, "structure": {"cell": {"a": 6.38, "c": 8.707}, "sites": [["Sr", "2a", 0, 0, 0], ["Ni", "8i", 0.1585, 0.1585, 0.4001], ["Ge", "4c", 0, 0.5, 0], ["Ge", "8i", 0.1962, 0.1962, 0.6843]], "relaxed_in": "r²SCAN", "starting_structure": "a guess, made by putting other elements into a known structure and scaling its cell"}, "ground_state": {"method": "r²SCAN", "program": "our DFT code", "energy_above_hull_meV_per_atom": 122, "magnetic_order": "none"}, "notes_on_the_results": {"notes": ["By Löwdin's projections, Ge1's p orbital along the axis of Vzz holds 1.03 electrons, and the two across it 0.90 each on average; Ge2's p orbital along the axis of Vzz holds 1.08 electrons, and the two across it 0.84 each on average. These counts move charge from anions to cations, so they compare only between sites with like neighbours, and to about 0.03 electron. In our tests such counts followed large changes of a gradient, but not always those of about 10%.", "At Sr and Ni, a coarser mesh of k-points may change the gradient by up to a quarter, or by 0.04 × 10²¹ V/m² where it is small."]}, "run_times": {"this_property": ["Our DFT code, r²SCAN single point with electric field gradients (11 atoms, 10×10×10 k-mesh): 18 s on 16 vCPUs (AMD EPYC).", "Our DFT code, r²SCAN single point with electric field gradients (11 atoms, 8×8×8 k-mesh): 37 s on 4 vCPUs (AMD EPYC).", "Our DFT code, r²SCAN single point (11 atoms, 8×8×8 k-mesh): 47 s on 4 vCPUs (AMD EPYC).", "Together these used 10 vCPU-minutes."]}}